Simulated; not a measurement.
{"formula": "C12H13NO", "space_group": "P2_1", "property": "effective masses", "method": {"name": "r²SCAN+rVV10 without spin–orbit coupling or phonons, as the bare bands' conductivity masses, averaged over each edge's carriers at 300 K", "program": "The DFT code and BoltzTraP2 26.3.1"}, "notes": ["A carrier's mass is the harmonic mean over directions.", "The distance to the next band is the least at one k-point, among the states within 0.1 eV of the edge.", "Values are capped at 50 mₑ. A heavier mass is only rough, and the interpolation's noise can make it far too light.", "Coordinates of k are in the reciprocal axes of the conventional cell.", "The remaining notes are on the crystal's structure and ground state.", "In a crystal of molecules, the gap in r²SCAN+rVV10 was typically 35 to 45% narrower than by G₀W₀ in our tests."], "caution": "Some of these results are doubtful; see the notes after them.", "values": {"electron_mass_mₑ": 2.4, "electron_masses_by_direction_mₑ": {"at 3° from a": 1.5, "along b": 1.9, "at 3° from the normal to the ab plane": 12}, "electron_density_of_states_mass_mₑ": 2.6, "effective_density_of_conduction_states_at_300_K_per_cm3": 1e+20, "conduction_bottom_at": "zone-boundary point k = (0, 0, 0.5)", "distance_to_the_next_conduction_band_eV": 0.31, "hole_mass_mₑ": 3.2, "hole_masses_by_direction_mₑ": {"at 3° from a": 1.2, "at 3° from the normal to the ab plane": 14, "along b": "over 50"}, "hole_density_of_states_mass_mₑ": 6.9, "effective_density_of_valence_states_at_300_K_per_cm3": 4.6e+20, "valence_top_at": "zone-boundary point k = (0, 0, 0.5)", "distance_to_the_next_valence_band_eV": 0.0}, "structure": {"cell": {"a": 6.902, "b": 8.247, "c": 8.263, "beta": 100.36}, "sites": [["C", "2a", 0.0132, 0, 0.1215], ["C", "2a", 0.0032, 0.1656, 0.5446], ["C", "2a", 0.0481, 0.6077, 0.7631], ["C", "2a", 0.0841, 0.1595, 0.387], ["C", "2a", 0.1236, 0.4586, 0.0204], ["C", "2a", 0.1665, 0.1394, 0.693], ["C", "2a", 0.2439, 0.6629, 0.7917], ["C", "2a", 0.2727, 0.2056, 0.3853], ["C", "2a", 0.3137, 0.518, 0.0472], ["C", "2a", 0.3302, 0.2621, 0.6905], ["C", "2a", 0.376, 0.621, 0.9322], ["C", "2a", 0.4008, 0.27, 0.529], ["H", "2a", 0.0687, 0.7832, 0.4455], ["H", "2a", 0.1137, 0.5753, 0.4595], ["H", "2a", 0.0766, 0.3763, 0.1082], ["H", "2a", 0.1078, 0.1505, 0.8068], ["H", "2a", 0.2166, 0.8398, 0.0705], ["H", "2a", 0.2244, 0.0161, 0.6882], ["H", "2a", 0.2925, 0.7395, 0.6997], ["H", "2a", 0.2786, 0.9266, 0.2595], ["H", "2a", 0.2764, 0.3839, 0.7115], ["H", "2a", 0.3313, 0.2041, 0.2721], ["H", "2a", 0.415, 0.4822, 0.1577], ["H", "2a", 0.4573, 0.2423, 0.7876], ["H", "2a", 0.5266, 0.6642, 0.951], ["O", "2a", 0.4408, 0.836, 0.481], ["N", "2a", 0.1977, 0.9341, 0.1441]], "relaxed_in": "r²SCAN+rVV10", "starting_structure": "a measured one from the Crystallography Open Database"}, "ground_state": {"method": "r²SCAN+rVV10", "program": "dft", "energy_above_hull_meV_per_atom": 151, "magnetic_order": "none"}, "notes_on_the_results": {"notes": ["Holes, whose edge lies at the zone-boundary point k = (0, 0, 0.5): 1.16 mₑ at 3° from a, 14.5 at 3° from the normal to the ab plane and 64 along b, with a harmonic mean of 3.17. Their density-of-states mass, with all bands and valleys, is 6.92 mₑ. At the edge's own wavevector, the next band lies 0.02 eV lower. Among the states within 0.1 eV of the edge, that vertical distance falls to zero.", "The remaining notes are on the crystal's structure and ground state.", "Its volume ends 5% smaller than in the measured structure from which it began. The calculation leaves out thermal and zero-point expansion."], "on_the_method": {"known_error": "We have no test on crystals of molecules or on bands as narrow as its holes', whose masses depend strongly on the functional, and whose real carriers often hop as small polarons."}}, "run_times": {"this_property": ["r²SCAN+rVV10 single point with band energies, 5 runs (54 atoms, 24 k-points): from 23 s (bands at 40 k-points) to 95 s (bands at 320 k-points) on 16 vCPUs (Intel Xeon), summing to 5.2 min.", "BoltzTraP2, band interpolation and Boltzmann transport (54 atoms, 4 bands, 522 irreducible k-points): 3 s on 4 vCPUs (AMD EPYC).", "Together these used 84 vCPU-minutes."]}}